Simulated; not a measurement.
{"formula": "Y4RuIr", "space_group": "P2_1/c", "property": "Mössbauer parameters", "of": {"nucleus": "99Ru"}, "method": {"name": "r²SCAN", "program": "dft", "known_error": "In our tests its isomer shifts missed 11 measured ones by 0.06 mm/s on average, of a range of 1.9."}, "notes": ["The parameters are for atoms at rest. Velocities are for the γ ray of 89.4 keV. The coupling is eQVzz, for the excited level's tabulated quadrupole moment Q of +231 mb (Stone, IAEA, INDC(NDS)-0833, 2021).", "The isomer shift is against Ru metal, from the density at the nucleus by a straight line that is fitted to the measured shifts of 11 sites. Four of those are complex ions, which we calculated in salts of our own choice. We haven't compared this nucleus's calculated couplings with measured ones.", "Spin–orbit coupling is left out, which can move the gradients at and beside Ir. In our tests it moved some heavy elements' by next to nothing, and Bi's in Bi₂Se₃ by over half."], "caution": "The crystal's structure or ground state is in some doubt; see the notes after the results.", "values": {"sites": {"Ru": {"isomer_shift_mm_per_s": 0.31, "quadrupole_coupling_mm_per_s": -0.59, "Vzz_1e21_V_per_m2": -7.55, "asymmetry": 0.1, "Vzz_axis": "at 64° to its shortest bond (to Y)"}}}, "structure": {"cell": {"a": 6.813, "b": 6.811, "c": 6.811, "beta": 90.45}, "sites": [["Y", "4e", 0.1635, 0.1658, 0.6674], ["Y", "4e", 0.3323, 0.6651, 0.6638], ["Ru", "2a", 0, 0, 0], ["Ir", "2d", 0.5, 0, 0.5]], "relaxed_in": "r²SCAN", "starting_structure": "a calculated one from the Alexandria database"}, "ground_state": {"method": "r²SCAN", "program": "dft", "energy_above_hull_meV_per_atom": 60, "magnetic_order": "none"}, "notes_on_the_results": {"notes": ["By Löwdin's projections, Ru's d orbitals hold 7.72 electrons, and dxy + dx²−y² − (dxz + dyz)/2 − dz² is −0.02, with z along the axis of Vzz. These counts move charge from anions to cations, so they compare only between sites with like neighbours, and to about 0.03 electron. A positive imbalance makes Vzz more positive, but uneven p orbitals, which aren't counted, often outweigh it.", "The remaining notes are on the crystal's structure and ground state.", "Another structure of this formula, one from Alexandria in space group C2/c, lies 50 meV per atom below the crystal."]}, "run_times": {"this_property": ["r²SCAN single point with electric field gradients, 2 runs (12 atoms): 25 s (288 k-points) and 33 s (588 k-points) on 16 vCPUs (Intel Xeon).", "r²SCAN single point (12 atoms, 288 k-points): 31 s on 16 vCPUs (Intel Xeon).", "Together these used 24 vCPU-minutes."]}}